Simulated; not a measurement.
{"formula": "ScOI", "space_group": "C2/m", "property": "one free layer's structure and bands, and the energy to peel it off the crystal", "method": {"name": "r²SCAN+rVV10, with HSE06 for the gap that is marked so", "program": "dft", "known_error": "In our tests its exfoliation energies lay within the wide scatter of measurements for three crystals and 35% under the one measurement for a fourth, the gaps of 11 monolayers were on average a fifth narrower than tunnelling spectra give on a substrate (which itself narrows them), and the ionisation energies of three dichalcogenides were within 0.15 eV of the usual values on a substrate, so that with the narrow gaps their affinities came out 0.4 to 0.6 eV too large, while wide-gap BN's ionisation energy was 1.5 eV too small. Those tests were all without HSE06."}, "notes": ["The layer's other figures leave out spin–orbit coupling.", "The shortest contact between the crystal's layers is I–I.", "The layer was relaxed with about 14 Å of vacuum between its images, keeping its symmetry, and wasn't tested for distortions or unstable vibrations. Its cell is converged to about 0.3% by its stress, with any steps made between relaxations in fixed cells.", "The space group and the ground state are the bulk crystal's, as are the sizes of the errors in the later notes, though their warnings about the method hold for the layer too.", "The remaining notes are on the crystal's structure and ground state.", "The gap in r²SCAN+rVV10 is typically 20 to 30% too narrow, by our tests.", "With spin–orbit coupling a gap in r²SCAN+rVV10 is usually too narrow, so it needn't be nearer the real one than the gap without."], "caution": "Some of these results are doubtful; see the notes after them.", "structure": {"free_layer": {"layer_group_in_its_standard_setting": "p2_1/m11", "cell": {"a": 3.853, "b": 7.195, "gamma": 90.0}, "columns": ["element", "x", "y", "height_Å"], "atoms": [["Sc", 0.25, 0.6258, -0.968], ["Sc", 0.25, 0.1239, -0.943], ["Sc", 0.75, 0.8761, 0.943], ["Sc", 0.75, 0.3742, 0.968], ["O", 0.75, 0.1288, -0.103], ["O", 0.75, 0.6212, -0.103], ["O", 0.25, 0.3788, 0.103], ["O", 0.25, 0.8712, 0.103], ["I", 0.25, 0.3717, -3.218], ["I", 0.75, 0.8745, -2.847], ["I", 0.25, 0.1255, 2.847], ["I", 0.75, 0.6283, 3.218]], "relaxed_in": "r²SCAN+rVV10"}, "bulk_crystal": {"cell": {"a": 19.325, "b": 3.853, "c": 7.195, "beta": 93.51}, "sites": [["Sc", "4i", 0.1998, 0, 0.1174], ["Sc", "4i", 0.2012, 0, 0.616], ["O", "4i", 0.2553, 0, 0.372], ["O", "4i", 0.2555, 0, 0.8799], ["I", "4i", 0.0834, 0, 0.8436], ["I", "4i", 0.3978, 0, 0.6489]], "relaxed_in": "r²SCAN+rVV10", "starting_structure": "a calculated one from the Materials Project"}}, "values": {"exfoliation_energy_meV_per_Å2": 13.9, "exfoliation_energy_meV_per_atom": 32, "layer_band_gap_eV": 2.32, "layer_gap_is_direct": null, "layer_least_direct_gap_eV": 2.41, "layer_least_direct_gap_at": "Γ", "layer_band_gap_hse06_eV": 3.12, "layer_band_gap_with_spin_orbit_eV": 2.2, "layer_ionisation_energy_eV": 6.02, "layer_electron_affinity_eV": 3.7, "layer_magnetic_order": "none", "layer_thickness_between_outermost_nuclei_Å": 6.44, "layer_strain_when_freed_percent": 0.0, "layer_spacing_in_the_crystal_Å": 9.64, "shortest_contact_between_layers_Å": 4.04}, "ground_state": {"method": "r²SCAN+rVV10", "program": "dft", "energy_above_hull_meV_per_atom": 0, "magnetic_order": "none"}, "notes_on_the_results": {"notes": ["The layer's gap comes out indirect, with its valence top at Γ and its conduction bottom at S, but by under 0.1 eV, too little for the method to settle.", "In HSE06, by the DFT code, at the same positions and without spin–orbit coupling, the layer's gap is 3.12 eV, indirect by 0.19 eV. The crystal's gap in HSE06 is 3.09 eV.", "In the DFT code's r²SCAN+rVV10, the layer's gap is 2.20 eV with spin–orbit coupling and 2.32 eV without.", "The remaining notes are on the crystal's structure and ground state.", "Learned potentials relaxed some other structures of this formula and put them higher, and DFT didn't calculate them, so one may still be lower."]}, "run_times": {"this_property": ["r²SCAN+rVV10 single point, 9 runs (12 atoms): from 11 s (15 k-points, cell with vacuum) to 17 s (72 k-points) on 4 vCPUs (AMD EPYC), summing to 2.2 min.", "r²SCAN+rVV10 single point (12 atoms, 72 k-points): 7 s on 16 vCPUs (AMD EPYC).", "r²SCAN+rVV10 relaxation in a fixed cell, 3 runs (12 atoms, 24 k-points, cell with vacuum): from 9 s (4 steps) to 11 s (5 steps) on 16 vCPUs (AMD EPYC), summing to 31 s.", "r²SCAN+rVV10 single point with band energies, 8 runs (12 atoms): from 8 s (18 k-points, bands at 16 k-points) to 13 s (18 k-points, bands at 60 k-points) on 16 vCPUs (AMD EPYC), summing to 86 s.", "r²SCAN+rVV10 single point with band energies, 4 runs (12 atoms, bands at 10 k-points): from 14 s (24 k-points, cell with vacuum) to 18 s (18 k-points) on 4 vCPUs (AMD EPYC), summing to 63 s.", "HSE06 single point with band energies (12 atoms, 18 k-points, bands at 1 k-point, cell with vacuum): 27 s on 32 vCPUs (AMD EPYC).", "HSE06 single point with band energies (12 atoms, 36 k-points, bands at 2 k-points): 40 s on 16 vCPUs (AMD EPYC).", "r²SCAN+rVV10+SOC single point with band energies, 2 runs (12 atoms, 15 k-points, cell with vacuum): 30 s (bands at 13 k-points) and 34 s (with a search for the band edges over many further k-points) on 16 vCPUs (AMD EPYC).", "Together these used 88 vCPU-minutes."]}}